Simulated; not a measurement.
{"formula": "YBiMg2O6", "space_group": "R3", "property": "infrared spectrum", "method": {"name": "r²SCAN, from the harmonic vibrations at Γ and the Born charges", "program": "dft", "known_error": "In our tests of r²SCAN on 200 measured infrared and Raman lines of 41 crystals, half of the frequencies were within 1.6% and nine in ten within 7%, soft ones worst, but no intensity was compared with a measurement."}, "notes": ["By symmetry, the optical modes are 9A + 9E, seen in both Raman and infrared spectra.", "Only a few kinds of bond are examined in naming a mode's motion, so it may also stretch others.", "The lines are at their harmonic, transverse frequencies. Stability away from Γ wasn't calculated. Intensities are areas, averaged over directions and for a mole of the formula as it's written. A relative one has the largest as 100. Brackets give the direction of the field that is absorbed. Only the main shares of the kinetic energy are given.", "r²SCAN can greatly overstate the polar distortion of a salt of Pb or Bi, and the frequencies and the static permittivity may then be well off.", "The values leave out spin–orbit coupling.", "The remaining notes are on the crystal's structure and ground state.", "The gap in r²SCAN is typically 20 to 30% too narrow, by our tests."], "structure": {"cell": {"a": 5.406, "c": 14.452}, "sites": [["Y", "3a", 0, 0, 0], ["Bi", "3a", 0, 0, 0.4885], ["Mg", "3a", 0, 0, 0.2814], ["Mg", "3a", 0, 0, 0.7844], ["O", "9b", 0.0056, 0.3105, 0.884], ["O", "9b", 0.028, 0.635, 0.0545]], "relaxed_in": "r²SCAN", "starting_structure": "a calculated one from the Alexandria database"}, "values": {"infrared_active_lines": 18, "strongest_line_cm-1": 449, "its_intensity_km_per_mol": 1951, "total_intensity_km_per_mol": 7191, "highest_polar_longitudinal_frequency_cm-1": 652, "lines": [{"frequency_cm-1": 166, "symmetry": "A (∥ c)", "relative_intensity": 2, "raman_active": true, "kinetic_energy": "Y 58%, Bi 25%"}, {"frequency_cm-1": 188, "symmetry": "E (⊥ c)", "relative_intensity": 7, "raman_active": true, "kinetic_energy": "Y 59%, Bi 30%"}, {"frequency_cm-1": 227, "symmetry": "A (∥ c)", "relative_intensity": 30, "raman_active": true, "kinetic_energy": "O 51%, Mg 22%"}, {"frequency_cm-1": 252, "symmetry": "E (⊥ c)", "relative_intensity": 28, "raman_active": true, "kinetic_energy": "O 69%, Mg 23%", "motion": "stretches Mg–O"}, {"frequency_cm-1": 269, "symmetry": "E (⊥ c)", "relative_intensity": 6, "raman_active": true, "kinetic_energy": "O 67%, Mg 21%"}, {"frequency_cm-1": 295, "symmetry": "E (⊥ c)", "relative_intensity": 0, "raman_active": true, "kinetic_energy": "O 53%, Mg 34%"}, {"frequency_cm-1": 299, "symmetry": "A (∥ c)", "relative_intensity": 24, "raman_active": true, "kinetic_energy": "Mg 74%, O 24%", "motion": "stretches Mg–O"}, {"frequency_cm-1": 340, "symmetry": "A (∥ c)", "relative_intensity": 2, "raman_active": true, "kinetic_energy": "Mg 55%, O 37%", "motion": "stretches Mg–O"}, {"frequency_cm-1": 360, "symmetry": "E (⊥ c)", "relative_intensity": 45, "raman_active": true, "kinetic_energy": "Mg 54%, O 42%"}, {"frequency_cm-1": 379, "symmetry": "A (∥ c)", "relative_intensity": 1, "raman_active": true, "kinetic_energy": "O 81%"}, {"frequency_cm-1": 396, "symmetry": "E (⊥ c)", "relative_intensity": 41, "raman_active": true, "kinetic_energy": "O 67%, Mg 32%", "motion": "stretches Mg–O"}, {"frequency_cm-1": 422, "symmetry": "A (∥ c)", "relative_intensity": 15, "raman_active": true, "kinetic_energy": "O 93%", "motion": "stretches Mg–O"}, {"frequency_cm-1": 449, "symmetry": "E (⊥ c)", "relative_intensity": 100, "raman_active": true, "kinetic_energy": "O 81%, Mg 18%", "motion": "stretches Mg–O and Bi–O"}, {"frequency_cm-1": 482, "symmetry": "A (∥ c)", "relative_intensity": 39, "raman_active": true, "kinetic_energy": "O 91%", "motion": "stretches Bi–O"}, {"frequency_cm-1": 503, "symmetry": "E (⊥ c)", "relative_intensity": 9, "raman_active": true, "kinetic_energy": "O 97%", "motion": "stretches Bi–O"}, {"frequency_cm-1": 550, "symmetry": "A (∥ c)", "relative_intensity": 5, "raman_active": true, "kinetic_energy": "O 98%", "motion": "stretches Mg–O"}, {"frequency_cm-1": 568, "symmetry": "E (⊥ c)", "relative_intensity": 14, "raman_active": true, "kinetic_energy": "O 97%", "motion": "stretches Bi–O and Mg–O"}, {"frequency_cm-1": 621, "symmetry": "A (∥ c)", "relative_intensity": 0, "raman_active": true, "kinetic_energy": "O 100%", "motion": "stretches Bi–O"}]}, "ground_state": {"method": "r²SCAN", "program": "dft", "energy_above_hull_meV_per_atom": 25, "magnetic_order": "none"}, "notes_on_the_results": {"notes": ["The Born charges, as means over directions and each element's atoms, are 4.10 for Y, 4.51 for Bi, 2.06 for Mg and −2.12 for O. A line's dipole needn't follow from the mean Born charges, since their principal values run from 1.57 to 2.35 for Mg and from −2.93 to −1.53 for O."]}, "run_times": {"this_property": ["r²SCAN DFPT Γ-point phonons, permittivity and Born charges with their ground state (10 atoms, 5×5×5 k-mesh, further k-points of its own for the field's response): 26 s on 16 vCPUs (AMD EPYC)."]}}